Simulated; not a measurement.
{"formula": "BaRuGaP", "space_group": "P4/nmm", "property": "Bader charges", "method": {"name": "r²SCAN, with Bader's analysis of the density", "program": "our DFT code", "known_error": "In our tests on over 100 crystals, our DFT code's and VASP's mean charges of an element differed by 0.01 e in the median, and by about 0.3 e at most, in perchlorates, where our DFT code's match a calculation with all the electrons."}, "notes": ["A Bader charge is not an oxidation state: in a salt it's usually smaller, and in an alloy it also counts how the atoms share the space.", "Our own script averages the atoms' charges, and gives any maximum of the density on a bond between two like atoms of a non-metal or metalloid to those atoms.", "Electrons between the atoms, as in an electride, count as an atom's unless the density has a maximum there."], "structure": {"origin_choice": 2, "cell": {"a": 3.998, "c": 12.065}, "sites": [["Ba", "2c", 0.25, 0.25, 0.2438], ["Ru", "2a", 0.75, 0.25, 0], ["Ga", "2b", 0.75, 0.25, 0.5], ["P", "2c", 0.25, 0.25, 0.903]], "relaxed_in": "r²SCAN", "starting_structure": "a calculated one from the Alexandria database"}, "values": {"mean_charges_e": {"Ba": 1.23, "Ru": -0.13, "Ga": -0.43, "P": -0.67}, "mean_basin_volumes_Å3": {"Ba": 28.7, "Ru": 16.6, "Ga": 30.1, "P": 21.0}}, "ground_state": {"method": "r²SCAN", "program": "our DFT code", "energy_above_hull_meV_per_atom": 123, "magnetic_order": "none"}, "run_times": {"this_property": ["Our DFT code, r²SCAN single point with Bader charges (8 atoms, 432 k-points): 19 s on 4 vCPUs (AMD EPYC)."]}}